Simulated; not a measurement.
{"formula": "Ba2TiGe2O8", "space_group": "P4bm", "property": "band gap under pressure", "method": {"name": "r²SCAN, from cells of slightly less and more volume with the shape and atoms relaxed, at 0 K", "program": "dft", "known_error": "In our tests of r²SCAN on nine mostly stiff crystals without moments, the gap's dE/d ln V was on average 1.0 eV from the measured one and its dE/dP 7 meV per GPa, though a soft crystal's error per GPa can be many times that."}, "notes": ["The remaining notes are on the crystal's structure and ground state.", "A measured crystal that otherwise matches it is reported with a distortion to a lower symmetry, which the calculated one lacks.", "In a wide-gap oxide of Ti, V, Nb, Ta, Mo or W, the gap in r²SCAN is typically 0 to 15% below the measured edge of absorption, by our tests."], "caution": "Some of these results are doubtful; see the notes after them.", "structure": {"cell": {"a": 8.762, "c": 5.365}, "sites": [["Ba", "4c", 0.172, 0.672, 0], ["Ti", "2a", 0, 0, 0.4425], ["Ge", "4c", 0.3681, 0.8681, 0.4784], ["O", "2a", 0, 0, 0.7568], ["O", "2b", 0.5, 0, 0.3414], ["O", "4c", 0.3729, 0.8729, 0.7972], ["O", "8d", 0.0806, 0.1985, 0.3296]], "relaxed_in": "r²SCAN", "starting_structure": "a measured one from the Crystallography Open Database"}, "values": {"gap_slope_with_pressure_meV_per_GPa": null, "gap_slope_with_log_volume_eV": null, "least_direct_gap_slope_with_log_volume_eV": null, "hydrostatic_bulk_modulus_GPa": 72.7}, "ground_state": {"method": "r²SCAN", "program": "dft", "energy_above_hull_meV_per_atom": 9, "band_gap_eV": 4.5, "magnetic_order": "none"}, "notes_on_the_results": {"notes": ["With 2% less and more volume (steps of 0.02 in ln V), and the shape and atoms relaxed, the pressure changes by +1.51 and −1.40 GPa, which is a bulk modulus of 72.7 GPa. Each 1% of volume changes a by 0.19% and c by 0.63%.", "The r²SCAN gap changes by +40 meV when squeezed and by −52 meV when stretched. Those make no single slope. The squeezed side alone gives a dE/d ln V of −2.00 eV and the stretched side −2.61, and neither counts as a result.", "The least direct gap changes by +37 meV when squeezed and by −52 meV when stretched. Those make no single slope. The squeezed side alone gives a dE/d ln V of −1.86 eV and the stretched side −2.61, and neither counts as a result.", "The remaining notes are on the crystal's structure and ground state.", "The crystal's relaxation began in space group Cmm2 with 26 atoms in the primitive cell, and ended within 0.03 Å of the higher symmetry of space group P4bm."]}, "run_times": {"this_property": ["r²SCAN relaxation in a fixed cell, 6 runs (26 atoms, 90 k-points): from 20 s (1 step) to 55 s (5 steps) on 16 vCPUs (AMD EPYC), summing to 4.0 min.", "r²SCAN single point with band energies, 3 runs (26 atoms, 24 k-points): from 16 s (bands at 22 k-points) to 19 s (bands at 32 k-points) on 16 vCPUs (AMD EPYC), summing to 51 s.", "Together these used 78 vCPU-minutes."]}}